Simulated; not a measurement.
{"formula": "La3Rh9Sn3Si2", "space_group": "P-62m", "property": "relaxed structure and formation energy", "method": {"name": "r²SCAN", "program": "dft", "known_error": "On alloys and other crystals with few anions or none in our tests, it missed measured formation enthalpies by 0.05 eV per atom and volumes by 1.5% on average. Its competing phases and elements may have used any of our builds. Put on one zero, their energies agreed within 0.13 meV per atom in nine of ten, but about one magnetic run in fifty ended in another state."}, "notes": ["A learned potential took the relaxation's first steps, and DFT finished it. No distortion of lower symmetry was looked for, except any that an order of spins or orbitals brings, so the crystal may be unstable against one.", "The values with spin–orbit coupling rest on a further run, with no atom moved. All the others leave it out.", "The hull is built from a list of measured and predicted phases of these elements, in the same method. Most of those were relaxed by a learned potential and then loosely by DFT, which in a few left the potential's cell as it was.", "In our tests the cohesive energies of 22 transition metals missed by 0.4 eV per atom on average, and a compound carries its elements' errors in proportion.", "The states at the Fermi level are averaged over about 0.1 eV.", "A label such as Rh1 counts that element's sites, in the structure's order.", "The formation energy is relative to double hcp La, fcc Rh, grey Sn and diamond Si.", "Our list of phases has no other structure of this formula, so none was compared.", "r²SCAN puts grey tin, the reference for Sn, about 0.1 eV per atom too far below white tin, the metal (against the real difference in Mehl et al., arXiv:2010.07168). So a metal's formation energy can be about 0.1 eV too high for each Sn atom, as our fit to measured intermetallics also finds, with a wide scatter. That changes its energy above the hull only where elemental Sn is a competing phase."], "values": {"formation_energy_eV_per_atom": -0.846, "energy_above_hull_meV_per_atom": 20, "cohesive_energy_eV_per_atom": 5.54, "band_gap_eV": 0.0, "states_at_fermi_level_per_eV_per_atom": 0.2, "unenhanced_sommerfeld_coefficient_mJ_per_K2_per_mol_of_atoms": 0.47, "density_g_per_cm3": 9.61, "volume_Å3_per_atom": 17.84, "magnetic_order": "none", "formation_energy_with_spin_orbit_eV_per_atom": -0.844, "band_gap_with_spin_orbit_eV": 0.0, "states_at_fermi_level_with_spin_orbit_per_eV_per_atom": 0.2, "dimensions_of_bonding": 3, "is_polar": false, "nearest_neighbours_Å": {"Rh–Si": 2.42, "Rh–Rh": 2.73, "Rh–Sn": 2.76, "La–Rh": 2.95}, "neighbours": {"La": "10 Rh (2 at 2.95, 4 at 3.17 and 4 at 3.20 Å), 2 Si at 3.06 Å, 2 Sn at 3.45 Å and 2 La at 3.51 Å [1 more Sn at 3.62 Å]", "Rh1": "4 Rh (2 at 2.73 and 2 at 3.13 Å), 4 Sn at 2.76 Å and 2 La at 2.95 Å", "Rh2": "2 Si at 2.42 Å (93° apart), 2 Sn at 2.81 Å, 3 Rh (2 at 2.89 and 1 at 3.13 Å) and 4 La (2 at 3.17 and 2 at 3.20 Å)", "Sn": "8 Rh (4 at 2.76 and 4 at 2.81 Å) and 2 La at 3.45 Å [1 more La at 3.62 Å]", "Si": "6 Rh at 2.42 Å and 3 La at 3.06 Å"}, "shortest_distances_of_other_pairs_Å": {"Sn–Sn": 3.51, "Si–Si": 3.51, "Sn–Si": 3.86}, "lowest_mixture_of_other_formulas": [{"formula": "LaRh3Sn2", "space_group": "P6mm", "share_of_atoms": 0.529, "formation_energy_eV_per_atom": -0.762, "structure_is_by_analogy": true}, {"formula": "LaRh3Si2", "space_group": "Imma", "share_of_atoms": 0.216, "formation_energy_eV_per_atom": -1.118, "structure_is_from": "the Materials Project"}, {"formula": "La2Rh12Si7", "space_group": "P-3", "share_of_atoms": 0.137, "formation_energy_eV_per_atom": -0.989, "structure_is_from": "Alexandria"}, {"formula": "LaRh2", "space_group": "Fd-3m", "share_of_atoms": 0.118, "formation_energy_eV_per_atom": -0.731, "structure_is_from": "the Materials Project"}], "energy_above_that_mixture_meV_per_atom": 20}, "structure": {"cell": {"a": 9.983, "c": 3.514}, "sites": [["La", "3f", 0.3954, 0, 0], ["Rh", "3g", 0.1581, 0, 0.5], ["Rh", "6k", 0.1868, 0.7022, 0.5], ["Sn", "3f", 0.7576, 0, 0], ["Si", "2c", "1/3", "2/3", 0]], "relaxed_in": "r²SCAN", "before_relaxation": {"source": "a guess, made by putting other elements into another crystal's structure, and relaxing or resizing it with learned potentials", "space_group": "P-62m", "cell": {"a": 9.939, "c": 3.532}, "sites": [["La", "3f", 0.396, 0, 0], ["Rh", "3g", 0.1634, 0, 0.5], ["Rh", "6k", 0.1862, 0.7003, 0.5], ["Sn", "3f", 0.7612, 0, 0], ["Si", "2c", "1/3", "2/3", 0]]}}, "notes_on_the_results": {"notes": ["The relaxed crystal is itself among the listed phases, one built by analogy with a form of Ho₃Rh₉Sn₃Si₂.", "No lower state came from starting with parallel spins.", "Its electrons could fill whole bands, but these overlap the next by at least 1.53 eV."]}, "run_times": {"relaxation_and_ground_state": ["The learned potential PET-MAD, first guess at the structure, which DFT may not use (17 atoms): 9 s on 4 vCPUs (AMD EPYC).", "r²SCAN single point, 5 runs (17 atoms): from 22 s (160 k-points, light settings) to 41 s (350 k-points) on 4 vCPUs (AMD EPYC), summing to 2.8 min.", "r²SCAN relaxation (17 atoms, 176 k-points, 6 steps): 23 s on 16 vCPUs (AMD EPYC).", "r²SCAN single point with band energies (17 atoms, 176 k-points, bands at 104 k-points): 25 s on 16 vCPUs (AMD EPYC).", "r²SCAN single point with density of states (17 atoms, 72 k-points, 576-point k-mesh for the density of states): 16 s on 16 vCPUs (AMD EPYC).", "r²SCAN+SOC single point with density of states (17 atoms, 72 k-points, 576-point k-mesh for the density of states): 70 s on 16 vCPUs (AMD EPYC).", "Together these used 48 vCPU-minutes."]}}